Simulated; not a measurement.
{"formula": "NiPd5Pt6", "space_group": "Immm", "property": "relaxed structure and formation energy", "method": {"name": "r²SCAN", "program": "dft", "known_error": "On magnetic metals in our tests, it missed measured formation enthalpies by 0.08 eV per atom and volumes by 2% on average. Its competing phases and elements may have used any of our builds. Put on one zero, their energies agreed within 0.13 meV per atom in nine of ten, but about one magnetic run in fifty ended in another state."}, "notes": ["A learned potential took the relaxation's first steps, and DFT finished it. No distortion of lower symmetry was looked for, except any that an order of spins or orbitals brings, so the crystal may be unstable against one.", "The values with spin–orbit coupling rest on a further run, with no atom moved and the spins started along c. All the others leave it out.", "The hull is built from a list of measured and predicted phases of these elements, in the same method. Most of those were relaxed by a learned potential and then loosely by DFT, which in a few left the potential's cell as it was.", "In our tests the cohesive energies of 22 transition metals missed by 0.4 eV per atom on average, and a compound carries its elements' errors in proportion.", "The states at the Fermi level are averaged over about 0.1 eV.", "A label such as Pd1 counts that element's sites, in the structure's order.", "The formation energy is relative to ferromagnetic fcc Ni, fcc Pd (ferromagnetic in r²SCAN, unlike the real metal; the moments lower that metal by about 10 meV per Pd atom) and fcc Pt.", "Our list of phases has no other structure of this formula, so none was compared.", "r²SCAN can give a metal moments that are too large, or that the real one lacks, and can choose the wrong order."], "caution": "Some of these results are doubtful; see the notes after them.", "values": {"formation_energy_eV_per_atom": -0.049, "energy_above_hull_meV_per_atom": 17, "cohesive_energy_eV_per_atom": 4.99, "band_gap_eV": 0.0, "states_at_fermi_level_per_eV_per_atom": 1.27, "unenhanced_sommerfeld_coefficient_mJ_per_K2_per_mol_of_atoms": 2.99, "density_g_per_cm3": 16.45, "volume_Å3_per_atom": 14.82, "magnetic_order": "ferromagnetic", "kind_of_order_is_decided_in_this_method": false, "net_moment_μB_per_formula_unit": 4.04, "formation_energy_with_spin_orbit_eV_per_atom": -0.05, "band_gap_with_spin_orbit_eV": 0.0, "states_at_fermi_level_with_spin_orbit_per_eV_per_atom": 1.3, "dimensions_of_bonding": 3, "is_polar": false, "nearest_neighbours_Å": {"Ni–Pt": 2.7, "Pd–Pt": 2.7, "Pd–Pd": 2.73}, "neighbours": {"Ni": "8 Pt (4 at 2.70 and 4 at 2.72 Å) and 4 Pd at 2.74 Å [cuboctahedron]", "Pd1": "4 Pd at 2.73 Å and 8 Pt (4 at 2.77 and 4 at 2.81 Å) [cuboctahedron]", "Pd2": "4 Pd (2 at 2.73 and 2 at 2.78 Å) and 8 Pt (6 at 2.78 and 2 at 2.80 Å) [cuboctahedron]", "Pd3": "8 Pt (2 at 2.70, 4 at 2.73 and 2 at 2.81 Å), 2 Ni at 2.74 Å and 2 Pd at 2.78 Å [cuboctahedron]", "Pt1": "6 Pd (2 at 2.70, 2 at 2.80 and 2 at 2.81 Å), 2 Ni at 2.70 Å and 4 Pt at 2.74 Å [cuboctahedron]", "Pt2": "1 Ni at 2.72 Å, 7 Pd at 2.73 to 2.81 Å and 4 Pt (2 at 2.74 and 2 at 2.79 Å) [cuboctahedron]"}, "shortest_distances_of_other_pairs_Å": {"Ni–Ni": 3.88}, "lowest_mixture_of_other_formulas": [{"formula": "PdPt", "space_group": "R-3m", "share_of_atoms": 0.667, "formation_energy_eV_per_atom": -0.04, "structure_is_from": "the Materials Project"}, {"formula": "NiPdPt2", "space_group": "P4/mmm", "share_of_atoms": 0.333, "formation_energy_eV_per_atom": -0.12, "structure_is_from": "Alexandria"}], "energy_above_that_mixture_meV_per_atom": 17}, "structure": {"cell": {"a": 3.882, "b": 7.824, "c": 11.711}, "sites": [["Ni", "2a", 0, 0, 0], ["Pd", "2d", 0.5, 0, 0.5], ["Pd", "4i", 0, 0, 0.3358], ["Pd", "4j", 0.5, 0, 0.1657], ["Pt", "4h", 0, 0.2594, 0.5], ["Pt", "8l", 0, 0.2459, 0.1647]], "relaxed_in": "r²SCAN", "before_relaxation": {"source": "a calculated one from the Alexandria database", "space_group": "Immm", "cell": {"a": 3.917, "b": 7.892, "c": 11.81}, "sites": [["Ni", "2a", 0, 0, 0], ["Pd", "2d", 0.5, 0, 0.5], ["Pd", "4i", 0, 0, 0.3347], ["Pd", "4j", 0.5, 0, 0.1649], ["Pt", "4h", 0, 0.2578, 0.5], ["Pt", "8l", 0, 0.2461, 0.1647]]}}, "notes_on_the_results": {"notes": ["Opposed spins lay about as low or lower in the rougher runs, and that order may not have been relaxed in the structure by which parallel spins then gained, so the kind of order isn't decided.", "A distortion to a lower symmetry shifts atoms by up to 0.01 Å, which is averaged out in the structure that is given."]}, "run_times": {"relaxation_and_ground_state": ["The learned potential PET-OMat, first guess at the structure, which DFT may not use (12 atoms): 9 s on 4 vCPUs (AMD EPYC).", "r²SCAN single point, 4 runs (12 atoms): from 12 s (189 k-points, light settings) to 25 s (189 k-points, spin-polarised, light settings) on 4 vCPUs, summing to 76 s.", "r²SCAN single point, 12 runs (spin-polarised): from 11 s (12 atoms, 288 k-points, light settings) to 3.5 min (48 atoms, 160 k-points) on 16 vCPUs, summing to 15 min.", "r²SCAN relaxation, 6 runs (spin-polarised): from 23 s (12 atoms, 288 k-points, 5 steps) to 4.2 min (48 atoms, 160 k-points, 3 steps) on 16 vCPUs, summing to 16 min.", "r²SCAN single point with band energies (12 atoms, 540 k-points, bands at 314 k-points, spin-polarised): 79 s on 16 vCPUs (AMD EPYC).", "r²SCAN single point with density of states (12 atoms, 135 k-points, 1,080-point k-mesh for the density of states, spin-polarised): 29 s on 16 vCPUs (AMD EPYC).", "r²SCAN+SOC single point with density of states (12 atoms, 135 k-points, 1,080-point k-mesh for the density of states): 2.8 min on 16 vCPUs (AMD EPYC).", "Together these used 9.6 vCPU-hours."]}}